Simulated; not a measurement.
{"formula": "Ca3Ni2Ge7", "space_group": "Cmmm", "property": "orbital make-up of the electronic states", "method": {"name": "r²SCAN, with Löwdin's projections of the states", "program": "our DFT code", "known_error": "In our tests on 61 crystals, our DFT code and VASP agreed within 0.05 eV on a centre and 1 point on a share nine times in ten, but another choice of orbitals often changes a share by 10 to 60% of itself, and typically moves a centre by 0.1 eV, or by 0.3 for an early metal's d and 0.7 for a metal's p."}, "notes": ["Our DFT code projects the states on free atoms' orbitals, made orthogonal by Löwdin's method, and our own script averages over energy, so counts and shares are approximate.", "A shell's centre is the mean energy of the middle 80% of its filled states, over all its element's atoms, and its marks are the means around their 10% and 90% points. Its count includes its share of the bonds, so a formally empty shell has one too.", "Energies are from the Fermi level, and states are counted down to −12 eV, or −17 for Ge 4s and Ge 4p. A shell may have gaps between its marks, so its centre is a mean and needn't be a level. Weight in a distant band can pull a mark far out, and the centre too.", "Densities of states are of both spins, and are converged to about 5%, except beside narrow peaks and in dips. Those at the Fermi level are averaged over about 0.1 eV, so beside a steep edge they take in its tail.", "The rest of the states lies in shells that aren't named, such as most elements' outer s, or in no orbital, as between the atoms. Most metals' empty p shells aren't projected on, so their neighbours' counts and shares take in part of that weight.", "The empty d shell of Ca is projected on for the shares, and not for the counts.", "The d shell of Ca is wide enough to take in part of the neighbours' states, so its weight at the Fermi level can be too high."], "values": {"filled_shells": {"Ni 3d": {"electrons_per_atom": 8.9, "centre_eV": -2.35, "lower_mark_eV": -3.7, "upper_mark_eV": -1.1}, "Ge 4s": {"electrons_per_atom": 1.6, "centre_eV": -8.45, "lower_mark_eV": -11.0, "upper_mark_eV": -3.4}, "Ge 4p": {"electrons_per_atom": 3.0, "centre_eV": -3.08, "lower_mark_eV": -7.5, "upper_mark_eV": -0.7}}, "states_at_the_fermi_level_per_eV_per_atom": 0.45, "mean_states_per_eV_per_atom_in_ranges_from_the_fermi_level": {"−1.5 to 0 eV": 0.52, "−0.3 to 0 eV": 0.43, "0 to 0.3 eV": 0.42, "0 to 1.5 eV": 0.32}, "shares_at_the_fermi_level_percent": {"Ge 4p": 52, "Ni 3d": 19, "Ca 3d": 16, "Ge 4s": 9, "the rest": 4}, "states_at_the_fermi_level_per_eV_per_atom_of_its_element": {"Ca 3d": 0.29, "Ni 3d": 0.51, "Ge 4s": 0.072, "Ge 4p": 0.4}}, "structure": {"cell": {"a": 4.143, "b": 25.467, "c": 4.282}, "sites": [["Ca", "2a", 0, 0, 0], ["Ca", "4j", 0, 0.3172, 0.5], ["Ni", "4i", 0, 0.1295, 0], ["Ge", "2c", 0.5, 0, 0.5], ["Ge", "4i", 0, 0.2208, 0], ["Ge", "4i", 0, 0.4133, 0], ["Ge", "4j", 0, 0.0871, 0.5]], "relaxed_in": "r²SCAN", "starting_structure": "a calculated one from the Alexandria database"}, "ground_state": {"method": "r²SCAN", "program": "our DFT code", "energy_above_hull_meV_per_atom": 71, "magnetic_order": "none"}, "notes_on_the_results": {"notes": ["Within 1.5 eV of the Fermi level the density of states, per eV and atom and averaged over about 0.1 eV, is highest (0.84) at the lower end of that range. Within 1.5 eV of the Fermi level it is lowest (0.20) at +0.90 eV."]}, "run_times": {"this_property": ["Our DFT code, r²SCAN single point with density of states, 2 runs (12 atoms, 648 k-points, 3,840-point k-mesh for the density of states): 48 s to 2.1 min each on 16 vCPUs.", "Of these, the runs added for the analysis of the shells (methods run: r²SCAN) used 13 vCPU-minutes.", "Of these, the runs added for the analysis of the Fermi level (methods run: r²SCAN) used 34 vCPU-minutes.", "A calculation may also rest on runs that weren't added for it."]}}